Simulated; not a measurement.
{"material": "amorphous Y₂O₃", "defect": "holes trapped by the film itself, singly and as a closed-shell pair", "method": "These results are calculated by density functional theory, in the hybrid HSE06 unless a key names another functional. The film is modelled by 6 periodic cells, with no surface, which were chosen from 12 for a low energy and a wide gap. First the learned potential PET-MAD-S 1.6 quenched them from the melt at about 600 K/ps, with springs to keep hot anions from pairing. r²SCAN then aged each by keeping whichever of over 100 local disturbances lowered it, and r²SCAN+rVV10 relaxed it to zero stress. Plain r²SCAN then relaxed its atoms once more. Each site is one cell, with the deepest trap that was found in it at each charge. A pair can lie elsewhere than a single carrier, or switch several bonds, so U needn't be one trap's. Our plane-wave PAW DFT code relaxed each charge at fixed volume and spin, first in r²SCAN (500 eV) from distorted starts and from the neighbouring charges' structures, and then in HSE06 (450 eV) from the best of those, at the k-point (¼, ¼, ¼), with Γ too for the band edges. Spin–orbit coupling and zero-point motion are left out. Charged cells have Kumagai and Oba's correction, and vertical levels that of Gake et al., both in our own code, with the film's dielectric constants from perturbation theory in r²SCAN, at Γ in one to three of its cells.", "known_error": "In our tests, mostly on vacancies, H and main-group guests in oxides and nitrides, a site's thermodynamic level in HSE06 moved by 0.05 eV in VASP at the same structures (root mean square), by 0.2 in a cell four times as large, and by 0.2 with 60% more starts, which moved a mean of six sites by 0.1. Most hardly moved, and a few by 1 eV or more. Those starts moved HSE06's vertical levels by 0.4 eV, and formation energies in both HSE06 and r²SCAN by 0.2, apart from two sites in Si₃N₄. Where we compared them, HSE06's gaps of such cells lay from about 1.5 eV under measured ones (SiO₂ and AlN) to about 1 over (Nb₂O₅), so whether a level near an edge is in a real film's gap isn't settled.", "check_against_measurements": "In HSE06, eleven vertical levels in amorphous oxides were 0.9 eV from measured absorption, photoemission and detrapping energies (root mean square), which misses our bar of 0.6, though an absorption also has the attraction that these leave out. The error in a change was 1.2 eV, against 2.1 for predicting none. HSE06's thermodynamic levels in two silicate glasses failed against redox potentials in melts: under 80% of pairs were in order, and changes were worse than predicting none. A melt compensates each charge and these cells don't, and the errors follow the defect's charge, by about 1 eV for each unit.", "definitions": "A level is the Fermi level at which two relaxed charges are equal in energy, whatever barrier lies between them. A vertical level keeps the atoms of its first charge, and has no attraction between electron and hole. Each method's edges are its own highest filled and lowest empty levels of the same cell with nothing added. They can be tail states, and they and the film's own traps can lie on the miscoordinated atoms that a fast quench leaves. U is the level at which a charge gains an electron less that at which it loses one. A carrier counts as spread if under about half of it lies in a sphere of 15 atoms' volume. So small a cell can't hold a shallow, hydrogen-like state. A state with no unpaired electron is spin-restricted. Each method has its own state of each charge, which is the lowest that it found, except that one with a spread carrier has to be 0.7 eV lower to count. Charges that weren't tried can be lower, as the film itself can trap further carriers. A bond is any contact within 0.45 Å of the covalent radii's sum that no third atom bridges at over 80°. An atom's spin or share is that in its Voronoi cell.", "charges_tried": ["+2", "+1", "0"], "site": "2 of 6", "the_host_cells_atoms_by_number_of_bonds_in_r2scan": {"O": {"3": 4, "4": 47, "5": 11, "6": 1}, "Y": {"5": 3, "6": 27, "7": 12}}, "structure_before_relaxing_made_from_the_r2scan_host": {"lattice_angstrom": [[11.455, 0.092, 0.089], [0.092, 11.572, -0.126], [0.09, -0.124, 11.455]], "positions_angstrom": {"O1": [4.15, 7.59, 1.45], "O2": [3.32, 0.15, 6.39], "O3": [8.5, 4.75, 6.51], "O4": [3.83, 10.41, 1.2], "O5": [8.92, -0.12, 9.25], "O6": [6.04, 8.79, 7.03], "O7": [9.26, 0.54, 0.74], "O8": [3.21, 8.21, 4.24], "O9": [7.37, 13.41, 3.68], "O10": [1.26, 9.61, 11.35], "O11": [6.5, 11.57, 6.21], "O12": [5.16, 11.05, 3.72], "O13": [8.3, 5.73, 9.24], "O14": [3.01, 2.7, 5.67], "O15": [9.29, 10.28, 6.3], "O16": [1.17, 6.9, 1.52], "O17": [6.45, 7.54, 3.89], "O18": [9.6, 9.3, 11.13], "O19": [0.4, 8.62, 5.49], "O20": [8.01, 2.88, 9.54], "O21": [9.29, 7.41, 6.0], "O22": [3.98, 9.68, 9.86], "O23": [5.86, 2.96, 6.08], "O24": [5.26, 3.22, 8.71], "O25": [3.63, 4.9, 2.21], "O26": [6.92, 2.19, 1.05], "O27": [11.32, 3.53, 6.54], "O28": [2.97, 9.13, 7.36], "O29": [8.6, 8.38, 8.49], "O30": [8.04, 9.95, 3.77], "O31": [5.69, 5.8, 7.68], "O32": [11.65, 6.33, 7.05], "O33": [6.07, 7.44, 9.97], "O34": [3.59, 5.32, 4.93], "O35": [9.76, 6.69, 3.42], "O36": [2.46, 3.6, 8.33], "O37": [0.7, 0.8, 0.2], "O38": [7.3, 8.3, 1.05], "O39": [4.67, 4.47, 11.12], "O40": [4.44, 2.32, 3.11], "O41": [-0.59, 4.27, 9.55], "O42": [10.25, 3.59, 0.99], "O43": [6.17, 0.18, 9.04], "O44": [7.22, 5.12, 11.94], "O45": [0.8, 5.19, 4.1], "O46": [1.7, 10.59, 3.31], "O47": [2.89, 6.92, 9.91], "O48": [2.9, 0.8, 9.14], "O49": [0.15, 7.43, 9.55], "O50": [6.61, 10.89, 0.46], "O51": [6.46, 4.93, 3.2], "O52": [9.55, 3.8, 3.85], "O53": [9.9, 0.8, 3.59], "O54": [0.5, 0.48, 5.97], "O55": [8.9, 1.73, 6.65], "O56": [0.16, 10.06, 8.44], "O57": [1.88, 4.11, 11.0], "O58": [9.65, 6.49, 0.62], "O59": [10.59, 9.57, 2.28], "O60": [4.03, 1.57, 0.29], "O61": [0.95, 2.18, 3.07], "O62": [2.92, 6.2, 7.37], "O63": [-0.2, 1.56, 8.88], "Y64": [9.75, 3.48, 7.99], "Y65": [6.03, 9.42, 4.78], "Y66": [4.6, 6.49, 3.45], "Y67": [7.4, 3.78, 4.8], "Y68": [0.33, 2.67, 10.79], "Y69": [7.76, 6.56, 2.3], "Y70": [6.23, 4.97, 9.73], "Y71": [1.9, -1.37, 5.56], "Y72": [1.86, 8.81, 9.34], "Y73": [5.47, 3.79, 1.54], "Y74": [1.27, 5.49, 8.82], "Y75": [7.63, 10.21, 7.83], "Y76": [5.14, 0.53, 1.92], "Y77": [10.67, 8.26, 7.6], "Y78": [8.28, 7.58, 10.51], "Y79": [7.5, 0.82, 10.76], "Y80": [4.35, 10.89, 8.0], "Y81": [6.79, 1.95, 7.79], "Y82": [10.51, 11.75, 7.42], "Y83": [4.1, 4.32, 6.89], "Y84": [-0.35, 5.28, 2.22], "Y85": [9.95, 8.81, 4.38], "Y86": [8.99, 4.65, -0.48], "Y87": [1.83, 1.78, 7.3], "Y88": [1.93, 6.74, 5.53], "Y89": [11.24, 8.05, 11.92], "Y90": [11.06, 2.31, 4.8], "Y91": [4.47, 7.55, 8.27], "Y92": [2.95, 5.94, 0.39], "Y93": [11.67, 0.2, 2.39], "Y94": [2.51, 8.91, 2.22], "Y95": [10.78, 11.05, 10.46], "Y96": [3.64, 2.83, 10.08], "Y97": [8.29, 11.86, 4.87], "Y98": [7.64, 6.74, 7.28], "Y99": [2.63, 3.6, 3.69], "Y100": [5.28, 8.99, 0.15], "Y101": [8.83, 2.24, 2.2], "Y102": [10.34, 5.51, 5.44], "Y103": [4.73, 1.3, 5.06], "Y104": [2.81, -0.21, 11.18], "Y105": [8.48, 10.14, 1.53]}}, "gap_in_hse06_ev": 5.22, "gap_in_r2scan_ev": 4.22, "levels": [{"charges": "+2/+1", "above_valence_edge_in_hse06_ev": 1.41, "below_conduction_edge_in_hse06_ev": 3.81, "above_valence_edge_in_r2scan_ev": 0.3}, {"charges": "+1/0", "above_valence_edge_in_hse06_ev": 0.77, "below_conduction_edge_in_hse06_ev": 4.45, "above_valence_edge_in_r2scan_ev": 0.12}, {"charges": "+2/0", "above_valence_edge_in_hse06_ev": 1.09, "below_conduction_edge_in_hse06_ev": 4.13, "above_valence_edge_in_r2scan_ev": 0.21}], "vertical_levels": [{"from_charge": "+1", "to_charge": "0", "above_valence_edge_in_hse06_ev": 2.47, "below_conduction_edge_in_hse06_ev": 2.75}], "u_by_charge_in_hse06_ev": {"+1": -0.64}, "gained_by_the_glass_itself_in_r2scan_ev": 0.02, "states_in_hse06": [{"charge": "+2", "unpaired_electrons": 0, "carriers": "bound", "lowest_of_the_charges_tried_at_fermi_levels": "below 1.09 eV", "correction_included_in_hse06_ev": 0.39, "new_bonds_between_anions": ["O47–O62 at 1.46 Å"], "trapped_pairs": [{"what": "two holes, in a new bond", "mainly_on": [{"atom": "O47", "bonds": "O at 1.46, Y at 2.40, Y at 2.44, Y at 2.52, Y at 2.90 Å"}, {"atom": "O62", "bonds": "O at 1.46, Y at 2.29, Y at 2.33, Y at 2.37 Å"}]}], "unpaired_electrons_tried_in_either_method": [0], "starts": {"HSE06": 2, "r²SCAN": 19}, "largest_force_ev_per_angstrom": 0.043, "relaxed_positions_of_atoms_that_moved_over_0.15_angstrom": {"O1": [4.03, 7.57, 1.31], "O6": [6.22, 8.81, 6.92], "O8": [3.03, 8.19, 4.07], "O10": [1.3, 9.46, 11.25], "O13": [8.05, 5.62, 9.29], "O17": [6.31, 7.63, 3.76], "O20": [8.13, 2.65, 9.45], "O26": [7.27, 2.66, 0.78], "O28": [3.09, 9.19, 7.21], "O31": [5.58, 5.96, 7.64], "O32": [11.79, 6.37, 7.01], "O33": [6.1, 7.67, 9.91], "O34": [3.54, 5.56, 5.18], "O36": [2.52, 3.72, 8.23], "O39": [4.56, 4.39, 11.24], "O41": [-0.81, 4.2, 9.62], "O44": [7.02, 5.38, 11.88], "O47": [3.35, 6.71, 9.76], "O49": [0.26, 7.27, 9.59], "O50": [6.59, 11.03, 0.6], "O57": [1.77, 4.06, 10.88], "O62": [2.78, 6.64, 8.42], "Y70": [5.9, 5.33, 9.83], "Y72": [1.9, 8.7, 9.2], "Y74": [0.95, 5.25, 8.81], "Y76": [4.93, 0.44, 1.93], "Y80": [4.36, 11.03, 7.96], "Y84": [-0.53, 5.26, 2.19], "Y86": [8.64, 4.41, -0.42], "Y88": [1.76, 6.82, 5.29], "Y91": [4.69, 7.87, 8.16], "Y92": [2.83, 5.81, 0.49], "Y94": [2.39, 8.91, 2.08]}}, {"charge": "+1", "unpaired_electrons": 1, "carriers": "bound", "correction_included_in_hse06_ev": 0.1, "atoms_with_most_spin": [{"atom": "O62", "spin": 0.51, "bonds": "Y at 2.29, Y at 2.31, Y at 2.39, Y at 2.39 Å"}, {"atom": "O47", "spin": 0.45, "bonds": "Y at 2.34, Y at 2.39, Y at 2.41, Y at 2.46 Å"}], "other_minima": [{"uncorrected_energy_over_this_in_hse06_ev": 0.28, "unpaired_electrons": 1}, {"uncorrected_energy_over_this_in_hse06_ev": 0.49, "unpaired_electrons": 1}], "unpaired_electrons_tried_in_either_method": [1], "starts": {"HSE06": 6, "r²SCAN": 17}, "largest_force_ev_per_angstrom": 0.016, "relaxed_positions_of_atoms_that_moved_over_0.15_angstrom": {"O6": [5.98, 8.97, 7.03], "O8": [3.06, 8.15, 4.16], "O13": [8.17, 5.64, 9.28], "O20": [8.13, 2.72, 9.45], "O26": [7.31, 2.67, 0.78], "O44": [7.11, 5.38, 11.87], "O47": [2.97, 6.74, 9.69], "O50": [6.59, 11.03, 0.59], "O62": [2.91, 6.28, 7.51], "Y70": [6.05, 5.19, 9.8], "Y74": [1.12, 5.37, 8.81], "Y76": [4.95, 0.43, 1.96], "Y86": [8.76, 4.45, -0.41], "Y91": [4.57, 7.7, 8.2], "Y98": [7.72, 6.61, 7.33]}}, {"charge": "0", "unpaired_electrons": 0, "lowest_of_the_charges_tried_at_fermi_levels": "above 1.09 eV", "unpaired_electrons_tried_in_either_method": [0], "starts": {"HSE06": 2, "r²SCAN": 5}, "largest_force_ev_per_angstrom": 0.011, "relaxed_positions_of_atoms_that_moved_over_0.15_angstrom": {"O6": [5.94, 8.97, 7.06], "O20": [8.14, 2.75, 9.44], "O26": [7.33, 2.68, 0.77], "O44": [7.16, 5.39, 11.85], "O50": [6.59, 11.03, 0.58], "Y70": [6.09, 5.17, 9.77], "Y76": [4.98, 0.42, 1.98], "Y86": [8.81, 4.48, -0.43]}}]}